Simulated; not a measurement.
{"formula": "SrMnF4", "space_group": "I4_1/a", "property": "magnetic ground state among collinear orders", "method": {"name": "r²SCAN+U (U = 1.7 eV on Mn)", "program": "dft", "known_error": "On oxides and halides with a U in our tests, it told rightly whether a magnet has a net moment or is an antiferromagnet in 158 of 184, missed measured ordered moments by 0.3 μB on average, and gave an order to 10 of 11 that really have none. Its competing phases and elements may have used one too. Put on one zero, their energies agreed within 0.13 meV per atom in nine of ten, but about one magnetic run in fifty ended in another state."}, "notes": ["The moments are spins alone, and a site's is that within a sphere whose radius is about 0.4 of its atom's shortest bond.", "In our tests on five chlorides and bromides, the gap in r²SCAN with a U was up to 1.5 eV too narrow. We have tested no fluoride, whose gap may be several eV too narrow."], "caution": "Some of these results are doubtful; see the notes after them.", "values": {"magnetic_order": "antiferromagnetic", "kind_of_order_is_decided_in_this_method": true, "net_moment_μB_per_formula_unit": 0.0, "site_moments_μB": {"Mn": [4.17, -4.17], "F": [0.03, -0.03]}, "list_of_orders": [{"order": "the ground state's order (spins opposed in all of the Mn–Mn pairs at 3.99 Å and none at 5.55 Å)", "energy_meV_per_magnetic_atom": -0.9}, {"order": "spins opposed in 3/4 of the Mn–Mn pairs at 3.99 Å and half at 5.55 Å", "energy_meV_per_magnetic_atom": -0.7}, {"order": "spins opposed in half of the Mn–Mn pairs at 3.99 Å and all at 5.55 Å", "energy_meV_per_magnetic_atom": -0.5}, {"order": "spins opposed in half of the Mn–Mn pairs at 3.99 Å and none at 5.55 Å", "energy_meV_per_magnetic_atom": -0.4}, {"order": "parallel spins", "energy_meV_per_magnetic_atom": 0}]}, "structure": {"origin_choice": 2, "cell": {"a": 5.546, "c": 11.447}, "sites": [["Sr", "4a", 0, 0.25, 0.125], ["Mn", "4b", 0, 0.25, 0.625], ["F", "16f", 0.1912, 0.004, 0.7203]], "relaxed_in": "r²SCAN+U (U = 1.7 eV on Mn)", "starting_structure": "a calculated one from the Alexandria database"}, "ground_state": {"method": "r²SCAN+U", "program": "dft", "energy_above_hull_meV_per_atom": 30}, "notes_on_the_results": {"notes": ["By their coarse meshes of k-points, the list's energies can be several meV off.", "The lowest orders that were compared lie within 1 meV per magnetic atom of each other, so in this method the crystal would order only below about 10 K, if at all, unless other pairs of spins couple more strongly.", "In a separate calculation of its elastic constants at 0 K, a strain lowered the structure's energy, so it came out mechanically unstable. These values are for it undistorted.", "Spins are opposed in all of the Mn–Mn pairs at 3.99 Å and in none at 5.55 Å. The spins form alternating (001) layers, 2.9 Å apart.", "This is the lowest state found from six collinear starts. The list's distances and energies, per Mn, are from rougher runs with fewer k-points, on the structure relaxed from parallel spins. With the full k-points, and relaxed only where that promised a gain, this state lies 0.9 meV per Mn below parallel spins. Relaxing this order promised next to no gain, so its structure is the one to which the parallel start relaxed. The list leaves out further states, from −0.3 up."]}}